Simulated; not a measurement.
{"formula": "Bi2W2O9", "space_group": "Pbcn", "property": "point defect", "of": {"defect": "Bi vacancy"}, "method": {"name": "HSE06 supercell at one k-point, with the atoms held where r²SCAN left them after a search in PBEsol, and corrected for its size", "program": "VASP 6.6.1, with our DFT code for the band gap and the permittivities, and pydefect 0.10.1 for the correction", "known_error": "This sort of defect wasn't checked systematically, but donors' levels deeper than 0.1 eV were 0.3 eV from measured ones on average, and anion vacancies' 0.5 eV."}, "notes": ["Charges from +3 to −3 were calculated, in a supercell of 208 atoms whose images lie 10.9 Å apart. There, at one mean-value k-point, away from Γ, VASP relaxed 63 defect structures with PBEsol, and then, with r²SCAN, the best at each charge that the defect held. A relaxation stops, often at its first step in the second functional, once it is predicted to gain under 4 meV more in the first or 8 meV in the second, and that gain is counted. One that runs out of steps may have up to 50 meV left. The size correction (after Kumagai and Oba) uses a static permittivity of 31 to 56 by axis.", "Each charge's spin was chosen at a k-point that splits degenerate levels, and in PBEsol unless another came close there, so a higher one may be the true one. Only the nearest neighbours are listed, so longer bonds may be left out."], "caution": "Some of these results are doubtful; see the notes after them.", "structure": {"cell": {"a": 23.837, "b": 5.437, "c": 5.458}, "sites": [["Bi", "8d", 0.1963, 0.2282, 0.134], ["W", "8d", 0.0764, 0.2543, 0.6666], ["O", "4c", 0, 0.6911, 0.25], ["O", "8d", 0.0655, 0.0423, 0.4256], ["O", "8d", 0.0879, 0.4695, 0.9937], ["O", "8d", 0.1514, 0.1809, 0.7269], ["O", "8d", 0.2498, 0.0121, 0.414]], "relaxed_in": "r²SCAN", "starting_structure": "a measured one from the Crystallography Open Database"}, "values": {"host_band_gap_eV": 3.57, "stable_charges": [3, 2, 1, -3], "further_charges_may_be_stable": true, "transition_levels": [{"charges": "+3/+2", "above_valence_band_eV": 0.74, "below_conduction_band_eV": 2.83}, {"charges": "+2/+1", "above_valence_band_eV": 0.92, "below_conduction_band_eV": 2.65}, {"charges": "+1/-3", "above_valence_band_eV": 1.38, "below_conduction_band_eV": 2.19}]}, "ground_state": {"method": "r²SCAN", "program": "our DFT code", "energy_above_hull_meV_per_atom": 0, "magnetic_order": "none"}, "notes_on_the_results": {"notes": ["VASP then ran HSE06 on eight of the defect's structures and on the perfect cell, with the atoms held. Those are the states that were stable in r²SCAN or might become so, and the hybrid hasn't tested any other charge. The valence-band top is the perfect cell's highest level, moved by r²SCAN's step from its k-point to the true top, and the gap of 3.6 eV is HSE06's by our DFT code. These values leave out spin–orbit coupling, which narrows the ground state's gap by 0.09 eV.", "As the Fermi level rises through the gap, the defect's charge goes from +3 to +2, then +1, then −3. (+3/+2) lies 0.74 eV above the valence-band top and 2.83 eV below the conduction-band bottom. (+2/+1) lies 0.92 eV above the valence-band top and 2.65 eV below the conduction-band bottom. (+1/−3) lies 1.38 eV above the valence-band top and 2.19 eV below the conduction-band bottom. It takes more than one electron at once (negative U), and there the charge 0 lies 0.41 eV higher, −1 lies 0.69 eV higher and −2 lies 0.74 eV higher.", "Counting from the valence-band top, the study from r²SCAN's energies, in the same gap, has (+3/+2) at 0.56 eV; (+2/+1) at 0.90 eV; (+1/−3) at 1.29 eV.", "At a charge of −3, its 6 nearest O (at first 2.18 to 2.52 Å away) move about 0.2 Å outwards. At a charge of +1, with two unpaired electrons and 96% of the atoms' spin on two O, one O atom nearby moves 1.2 Å towards the site, and then has 1 O at 1.22 Å, while one other O atom moves 0.9 Å towards the site. At a charge of +2, with one unpaired electron and 74% of the atoms' spin on two O, one O atom nearby moves 2.4 Å, into the empty site, and then has 2 O at 1.34 to 1.37 Å. At a charge of +3, one O atom nearby moves 1.9 Å towards the site, and then has 2 O at 1.41 to 1.45 Å, while one other O atom moves 1.6 Å towards the site, and 4 atoms have between them formed 3 O–O bonds of 1.41 to 1.45 Å.", "At a charge of 0, HSE06 leaves a force of 1.6 eV/Å, net of any in the perfect cell, on an atom of a localised state that misses being stable by 0.41 eV, so that state might gain up to some tenths of an eV by relaxing.", "At a charge of +3 and 0 at least one starting structure didn't settle, or rearranged the whole cell, and is left out. At a charge of −1 or above, the vacancy's holes can bond the anions around it in many ways. So further starting structures brought those anions together, or moved one towards the empty site. The most promising new structures, if any, were also relaxed in r²SCAN, and count where it finds them clearly lower. A still lower one isn't ruled out.", "The study in r²SCAN has these doubts, which the hybrid hasn't tested. With the Fermi level at the valence-band top, W on Bi's site and a distant vacancy of W together cost 1.2 eV less, so there this vacancy may turn into such a pair.", "The charge +2 is stable by only 0.09 eV, which is within this method's error, so it may not be stable at all. In such a compound of Bi and W, HSE06's gap may be too wide as well as too narrow, and the levels' depths err with it.", "The remaining notes are on the crystal's structure and ground state.", "Without spin–orbit coupling, a wide gap in r²SCAN of an oxide of Bi is typically within about 10% of the measured edge of absorption."]}, "run_times": {"this_property": ["Our DFT code, r²SCAN single point (52 atoms, 18 k-points): 34 s on 4 vCPUs (AMD EPYC).", "Our DFT code, HSE06 single point with band energies (52 atoms, 18 k-points, bands at 4 k-points): 5.3 min on 32 vCPUs (AMD EPYC).", "Our DFT code, r²SCAN single point with band energies (52 atoms, 30 k-points, bands at 4 k-points): 18 s on 16 vCPUs (AMD EPYC).", "Our DFT code, r²SCAN DFPT Γ-point phonons, permittivity and Born charges with their ground state (52 atoms, 24 k-points, further k-points of its own for the field's response): 6.8 min on 16 vCPUs (AMD EPYC).", "pydefect, finite-size charge corrections, 85 runs: 2 to 9 s each on 4 vCPUs, summing to 5.5 min.", "Its runs, timed or not, include those on the perfect crystal, and the semilocal search for the defect's structures."]}}